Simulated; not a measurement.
{"formula": "Sr2Nb2O7", "space_group": "Cmc2_1", "property": "pair of antisites", "of": {"defect": "Nb and Sr on each other's sites", "charge": 0}, "method": {"name": "r²SCAN supercell, relaxed in a fixed cell", "program": "dft", "known_error": "It wasn't checked against measurement; in seven tests a larger cell changed it by up to 0.34 eV, and may change it by more where the two atoms aren't neighbours or leave their sites."}, "notes": ["Two nearby atoms of unlike elements, from among Nb and Sr, were exchanged in a supercell of 132 atoms that repeats every 11.5 Å, and all atoms were relaxed in the fixed cell.", "Only the neutral defect was calculated, though in a crystal with a gap a charged one may cost less.", "An element's sites are numbered in the order in which the structure lists them.", "The remaining notes are on the crystal's structure and ground state.", "In a wide-gap oxide of Ti, V, Nb, Ta, Mo or W, the gap in r²SCAN is typically 0 to 15% below the measured edge of absorption, by our tests."], "values": {"energy_to_exchange_two_nearby_atoms_eV": 3.71}, "structure": {"cell": {"a": 3.961, "b": 26.88, "c": 5.736}, "sites": [["Sr", "4a", 0, 0.0515, 0], ["Sr", "4a", 0, 0.2078, 0.4339], ["Nb", "4a", 0, 0.3383, 0.4677], ["Nb", "4a", 0, 0.4419, 0.9989], ["O", "4a", 0, 0.0486, 0.5265], ["O", "4a", 0, 0.1508, 0.0029], ["O", "4a", 0, 0.2855, 0.6798], ["O", "4a", 0, 0.3001, 0.2056], ["O", "4a", 0, 0.3895, 0.7947], ["O", "4a", 0, 0.4073, 0.3027], ["O", "4a", 0, 0.4924, 0.752]], "relaxed_in": "r²SCAN", "starting_structure": "a measured one from the Crystallography Open Database"}, "ground_state": {"method": "r²SCAN", "program": "dft", "energy_above_hull_meV_per_atom": 0, "magnetic_order": "none"}, "notes_on_the_results": {"notes": ["The cheapest pair is Nb1–Sr2 (3.51 Å), whose exchange takes 3.71 eV.", "The mean distance to the atoms that were nearest to each site goes from 1.93 to 2.34 Å with Sr on Nb1's site (4 O) and from 2.50 to 2.09 Å with Nb on Sr2's site (5 O, which end at 1.83 to 2.24 Å). The distances that shorten by 0.4 Å or more, to under 3.6 Å, are 1 Nb–O from 2.52 to 1.83 Å, 1 Nb–O from 2.81 to 1.87 Å, 2 O–Sr from 3.38 to 2.93 Å, 6 O–O from 3.04 to 2.55 Å, 1 O–O from 3.37 to 2.94 Å, 1 O–O from 3.96 to 3.10 Å and 4 more, which may include new bonds. One O atom moves by 0.6 Å.", "The crystal's gap in r²SCAN is 3.21 eV, and the swap leaves no level deep in it, and no free electrons or holes.", "A learned potential (PET-OMat) finds the crystal itself ready to distort, which may be its own error, so DFT started from the undistorted crystal. Other minima weren't looked for, and one may be lower. Also relaxed: Nb2–Sr2 (4.50 Å), 0.40 eV higher; Nb1–Sr2 (3.85 Å), 0.59 eV higher; Nb2–Sr1 (3.48 Å), 0.61 eV higher; Nb2–Sr1 (3.50 Å), 0.93 eV higher; Nb1–Sr2 (3.55 Å), 1.04 eV higher; Nb2–Sr1 (3.55 Å), 1.50 eV higher; Nb1–Sr1 (3.57 Å), 3.56 eV higher."]}, "run_times": {"this_property": ["The learned potential PET-OMat, relaxations of a supercell with an antisite pair (132 atoms, 8 defect positions): 2.1 min on 16 vCPUs (Intel Xeon).", "r²SCAN relaxation in a fixed cell, 9 runs (132 atoms, 6 k-points): from 8.1 min (5 steps) to 48 min (15 steps) on 16 vCPUs, summing to 4.1 h.", "r²SCAN single point, 17 runs (132 atoms): from 2.5 min (15 k-points) to 12 min (6 k-points, spin-polarised) on 16 vCPUs, summing to 1.8 h.", "r²SCAN single point, 2 runs (22 atoms): 14 s (36 k-points) and 21 s (90 k-points) on 4 vCPUs (AMD EPYC).", "Together these used 95 vCPU-hours.", "Its runs, timed or not, include those on the perfect crystal."]}}